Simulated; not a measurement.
{"material": "amorphous Ta₀.₆Al₀.₄O₂.₁ on SiGe", "family": "amorphous insulators on silicon, germanium and other cubic channels", "design": {"channel": "SiGe", "host": "Ta", "guest": "Al", "share": 0.4, "nitrogen": 0}, "what": "one periodic stack of amorphous Ta₀.₆Al₀.₄O₂.₁ and SiGe(001), with two interfaces", "formula": "Al16Ta24Ge44O100Si44", "method": "A stack is periodic, with two abrupt interfaces on SiGe(001), and has no native oxide, interlayer, hydrogen or fixed charge. The insulator has just enough extra anions to take the electrons of the faces' cut bonds. The channel is an unstrained, ordered cell of eight atoms, and not a random alloy. The insulator was melted and quenched between the faces by the learned potential PET-MAD, with every mass set to 25 u, under restraints that keep the channel whole, its back bonds free of anions, the anions apart and the film unpolarised. Then r²SCAN relaxed it for up to about eight steps at one k-point, with the channel's inner planes held, and lined up the two sides by the potentials at their atoms. The insulator's edges are medians over 6 cells of the glass alone, which PET-MAD quenched and r²SCAN relaxed. They are from PBE0 with 1/ε∞ of exact exchange, in one snapshot of PET-MAD's zero-point and 300 K vibrations. The channel's edges are HSE06's at r²SCAN's lattice, with the valence edge raised as spin–orbit coupling raises r²SCAN's. The code is our DFT code, but for the channel's lattice and spin–orbit shift and the glass's ε∞, which are VASP's.", "check_against_measurements": {"summary": "This method failed its check, against internal photoemission from one group on 12 channels and photoemission from seven groups on silicon. Between channels, a change in the insulator's conduction edge over the channel's valence edge was 0.68 eV off (root mean square), where 0.5 was allowed and predicting no change gives 0.70. A change of insulator was 0.69 eV off for electrons, against 0.64, and 0.87 for holes, against 0.92. Without silica, both were about twice as far off as predicting no change. Against internal photoemission, the conduction edges of insulators other than silica lay 0.5 eV too low on silicon, on average, and 0.5 eV too high on germanium. Barriers for holes were 0.7 eV too high on average, and Al₂O₃'s and HfO₂'s on silicon 0.9 to 2.3 eV too high. Nine of the alloy channels weren't compared, SiGe among them. The channel's gap, which the barrier for electrons subtracts, is unchecked, as are the density, the permittivity and the bonds.", "properties": {}}, "caveats": ["The potential feels no long-range field, and it sets where the ions near the interface end up, and so the interface's dipole. Melting eight pairs again in r²SCAN moved their mean barriers by up to 0.7 eV, and the standard errors leave that out.", "A stack has a gap if r²SCAN gives it over 0.3 eV at its one k-point. The others are averaged in, and the mean is unsound if they are the majority.", "By our own rule, a cell is partly crystallised if its cations' strongest Bragg peak is over half a perfect crystal's. Glassy ones have 0.15 to 0.4 of it, and some lie between.", "The hybrid's gaps of these glasses can miss those of real films by about 2 eV either way. Silica's is 9.9 eV against a measured 8.9 (Afanas'ev and Stesmans, 2000)."], "this_stack": {"electron_barrier_ev": 1.593, "hole_barrier_ev": 3.893, "r2scan_gap_at_one_k_point_ev": 0.829}, "mean_of_all_stacks": {"electron_barrier_ev": 1.438, "hole_barrier_ev": 4.049, "percent_with_a_gap": 100.0}, "partly_crystallised": false, "strongest_bragg_peak_of_the_cations": 0.295, "mean_atom_of_the_channel_faces": {"bonds_to_insulator_anions": 2.062, "bonds_to_insulator_cations": 0.0, "bonds_along_the_face": 0.0, "share_with_under_four_bonds": 0.0}, "largest_force_left_ev_angstrom": 0.382, "quench_ps": 13.8, "structure_from_learned_potential": {"lattice_angstrom": [[11.106, 0.0, 0.0], [0.0, 11.106, 0.0], [0.0, 0.0, 32.235]], "sites_fractional": [["Si", 0.0167, 0.076, 0.4489], ["Ge", 0.2387, 0.219, 0.4167], ["Si", 0.0209, 0.5357, 0.4274], ["Ge", 0.2101, 0.7562, 0.429], ["Si", 0.5163, 0.0288, 0.4371], ["Ge", 0.7276, 0.2395, 0.4344], ["Si", 0.5106, 0.5396, 0.4329], ["Ge", 0.7253, 0.7405, 0.4333], ["Si", 0.1174, 0.3807, 0.387], ["Ge", 0.3915, 0.1106, 0.3821], ["Si", 0.0927, 0.8922, 0.3869], ["Ge", 0.3726, 0.6435, 0.3896], ["Si", 0.6125, 0.3849, 0.3921], ["Ge", 0.8817, 0.1254, 0.3924], ["Si", 0.6138, 0.8827, 0.3919], ["Ge", 0.873, 0.6349, 0.3876], ["Si", 0.9994, 0.2507, 0.3454], ["Ge", 0.2426, 0.9913, 0.3441], ["Si", 0.0016, 0.7513, 0.3435], ["Ge", 0.2512, 0.5048, 0.346], ["Si", 0.5068, 0.2541, 0.3447], ["Ge", 0.7482, 0.0001, 0.3478], ["Si", 0.5027, 0.7564, 0.3455], ["Ge", 0.7457, 0.4997, 0.3467], ["Si", 0.1223, 0.125, 0.3015], ["Ge", 0.3778, 0.375, 0.3015], ["Si", 0.1223, 0.625, 0.3015], ["Ge", 0.3778, 0.875, 0.3015], ["Si", 0.6223, 0.125, 0.3015], ["Ge", 0.8778, 0.375, 0.3015], ["Si", 0.6223, 0.625, 0.3015], ["Ge", 0.8778, 0.875, 0.3015], ["Si", 0.0027, 0.0, 0.2584], ["Ge", 0.2472, 0.25, 0.2584], ["Si", 0.0027, 0.5, 0.2584], ["Ge", 0.2472, 0.75, 0.2584], ["Si", 0.5027, 0.0, 0.2584], ["Ge", 0.7472, 0.25, 0.2584], ["Si", 0.5027, 0.5, 0.2584], ["Ge", 0.7472, 0.75, 0.2584], ["Si", 0.1223, 0.375, 0.2153], ["Ge", 0.3778, 0.125, 0.2153], ["Si", 0.1223, 0.875, 0.2153], ["Ge", 0.3778, 0.625, 0.2153], ["Si", 0.6223, 0.375, 0.2153], ["Ge", 0.8778, 0.125, 0.2153], ["Si", 0.6223, 0.875, 0.2153], ["Ge", 0.8778, 0.625, 0.2153], ["Si", 0.0027, 0.25, 0.1723], ["Ge", 0.2472, 0.0, 0.1723], ["Si", 0.0027, 0.75, 0.1723], ["Ge", 0.2472, 0.5, 0.1723], ["Si", 0.5027, 0.25, 0.1723], ["Ge", 0.7472, 0.0, 0.1723], ["Si", 0.5027, 0.75, 0.1723], ["Ge", 0.7472, 0.5, 0.1723], ["Si", 0.1223, 0.125, 0.1292], ["Ge", 0.3778, 0.375, 0.1292], ["Si", 0.1223, 0.625, 0.1292], ["Ge", 0.3778, 0.875, 0.1292], ["Si", 0.6223, 0.125, 0.1292], ["Ge", 0.8778, 0.375, 0.1292], ["Si", 0.6223, 0.625, 0.1292], ["Ge", 0.8778, 0.875, 0.1292], ["Si", 0.0043, 0.9982, 0.0864], ["Ge", 0.25, 0.2467, 0.084], ["Si", 0.0052, 0.4924, 0.0836], ["Ge", 0.246, 0.7518, 0.0869], ["Si", 0.4994, 0.001, 0.0879], ["Ge", 0.7473, 0.257, 0.0855], ["Si", 0.5075, 0.494, 0.0875], ["Ge", 0.754, 0.7452, 0.0868], ["Si", 0.1271, 0.3654, 0.0379], ["Ge", 0.3823, 0.1198, 0.0411], ["Si", 0.1199, 0.8713, 0.0421], ["Ge", 0.3845, 0.6238, 0.0499], ["Si", 0.6181, 0.3751, 0.0399], ["Ge", 0.889, 0.1356, 0.0465], ["Si", 0.6242, 0.8761, 0.0496], ["Ge", 0.8758, 0.6174, 0.0411], ["Si", 0.0242, 0.2182, 0.9958], ["Ge", 0.2368, 0.0056, 0.9971], ["Si", 0.0291, 0.7151, 0.0028], ["Ge", 0.2564, 0.5161, 0.002], ["Si", 0.5218, 0.2262, 0.9984], ["Ge", 0.7308, 0.0281, 0.012], ["Si", 0.5114, 0.7437, 0.0101], ["Ge", 0.7122, 0.5321, 0.9953], ["O", 0.6418, 0.2488, 0.5681], ["O", 0.2056, 0.5155, 0.7804], ["Al", 0.6879, 0.2602, 0.6751], ["Ta", 0.8627, 0.1477, 0.7479], ["Ta", 0.3317, 0.2599, 0.7625], ["O", 0.4224, 0.3633, 0.7973], ["O", 0.4208, 0.3329, 0.5422], ["O", 0.4477, 0.9849, 0.4796], ["O", 0.7261, 0.5085, 0.9406], ["O", 0.2147, 0.0661, 0.5142], ["O", 0.9486, 0.4253, 0.8949], ["O", 0.5527, 0.9183, 0.6821], ["O", 0.7687, 0.5402, 0.69], ["O", 0.6174, 0.6254, 0.4504], ["O", 0.7653, 0.7457, 0.9239], ["O", 0.6204, 0.7563, 0.8624], ["O", 0.6101, 0.1348, 0.4495], ["O", 0.6013, 0.6495, 0.9871], ["O", 0.0141, 0.6975, 0.6691], ["O", 0.3317, 0.13, 0.8031], ["O", 0.9493, 0.5454, 0.7927], ["O", 0.7167, 0.2351, 0.7292], ["O", 0.2217, 0.7439, 0.635], ["O", 0.1571, 0.4013, 0.5161], ["O", 0.8457, 0.3033, 0.6647], ["Ta", 0.6974, 0.8626, 0.6621], ["Al", 0.1485, 0.0475, 0.7217], ["O", 0.0406, 0.4911, 0.7104], ["O", 0.7782, 0.9987, 0.735], ["O", 0.9504, 0.4796, 0.4685], ["Ta", 0.4297, 0.4287, 0.6675], ["O", 0.7834, 0.2846, 0.4859], ["Ta", 0.3184, 0.9626, 0.7962], ["O", 0.1533, 0.9754, 0.7714], ["O", 0.3887, 0.731, 0.9018], ["O", 0.8697, 0.128, 0.8036], ["O", 0.1255, 0.1194, 0.9802], ["O", 0.3711, 0.4053, 0.8802], ["Ta", 0.7778, 0.2006, 0.5405], ["O", 0.8833, 0.8985, 0.6614], ["O", 0.2322, 0.6552, 0.7168], ["Ta", 0.2286, 0.9067, 0.6252], ["Al", 0.4087, 0.8715, 0.9313], ["O", 0.8434, 0.793, 0.7985], ["Al", 0.4035, 0.2665, 0.9089], ["O", 0.2223, 0.7823, 0.7929], ["O", 0.4061, 0.9556, 0.7461], ["O", 0.3738, 0.6208, 0.8336], ["Ta", 0.8973, 0.9709, 0.6021], ["O", 0.1363, 0.6209, 0.997], ["Al", 0.8115, 0.8526, 0.7493], ["O", 0.9087, 0.3311, 0.5498], ["O", 0.9449, 0.2622, 0.9577], ["Ta", 0.996, 0.3516, 0.5027], ["O", 0.2457, 0.816, 0.4798], ["Ta", 0.1634, 0.0549, 0.8987], ["O", 0.3164, 0.2604, 0.4652], ["Ta", 0.0501, 0.4136, 0.7654], ["O", 0.6443, 0.0459, 0.838], ["Ta", 0.3254, 0.3846, 0.5011], ["O", 0.2265, 0.9741, 0.8554], ["Al", 0.6408, 0.9261, 0.8719], ["O", 0.4495, 0.282, 0.9604], ["O", 0.1588, 0.5648, 0.8844], ["O", 0.6975, 0.5931, 0.7799], ["Ta", 0.3202, 0.5636, 0.8929], ["O", 0.7737, 0.8035, 0.4796], ["O", 0.8284, 0.5897, 0.8569], ["O", 0.0338, 0.7083, 0.8388], ["O", 0.3154, 0.529, 0.9503], ["O", 0.8064, 0.949, 0.8834], ["Al", 0.8906, 0.0715, 0.8547], ["O", 0.0041, 0.1095, 0.7199], ["Ta", 0.7006, 0.6121, 0.894], ["Al", 0.5128, 0.3848, 0.8438], ["O", 0.0346, 0.9478, 0.9206], ["O", 0.1625, 0.2839, 0.7614], ["O", 0.724, 0.9697, 0.6175], ["Ta", 0.0126, 0.5238, 0.8539], ["O", 0.0578, 0.4833, 0.6355], ["O", 0.4333, 0.873, 0.8257], ["Ta", 0.3081, 0.9416, 0.5128], ["O", 0.3515, 0.3687, 0.7133], ["O", 0.1544, 0.0882, 0.4326], ["O", 0.8022, 0.2004, 0.8792], ["O", 0.3033, 0.5227, 0.6487], ["Al", 0.4648, 0.7425, 0.8514], ["O", 0.5798, 0.4283, 0.7317], ["Al", 0.0103, 0.8415, 0.6885], ["O", 0.2729, 0.9618, 0.9432], ["Ta", 0.4503, 0.0579, 0.697], ["O", 0.5737, 0.5001, 0.5842], ["O", 0.6766, 0.7258, 0.6298], ["O", 0.6301, 0.1321, 0.987], ["O", 0.2847, 0.1306, 0.7151], ["O", 0.3067, 0.9006, 0.5708], ["O", 0.6183, 0.3816, 0.649], ["O", 0.9737, 0.8374, 0.7415], ["Al", 0.8266, 0.6383, 0.8038], ["O", 0.1258, 0.6236, 0.4455], ["Al", 0.8456, 0.9189, 0.5046], ["O", 0.4678, 0.6458, 0.7519], ["O", 0.5312, 0.9393, 0.9101], ["O", 0.8796, 0.1287, 0.5841], ["Al", 0.9267, 0.2713, 0.9038], ["O", 0.817, 0.9586, 0.9723], ["O", 0.7596, 0.0513, 0.5166], ["O", 0.9738, 0.9708, 0.4786], ["Ta", 0.9075, 0.4586, 0.6649], ["O", 0.349, 0.0009, 0.6512], ["O", 0.5743, 0.5186, 0.8696], ["Ta", 0.3007, 0.6437, 0.7709], ["O", 0.4882, 0.1864, 0.7439], ["O", 0.8863, 0.8768, 0.5562], ["O", 0.6413, 0.3099, 0.8137], ["Al", 0.5241, 0.3453, 0.5849], ["Al", 0.6607, 0.193, 0.8524], ["O", 0.4229, 0.4949, 0.4725], ["O", 0.5342, 0.5812, 0.6716], ["O", 0.9192, 0.3193, 0.7544], ["Ta", 0.1539, 0.6004, 0.6662], ["Ta", 0.6189, 0.5923, 0.7295], ["O", 0.022, 0.1531, 0.8816], ["O", 0.0113, 0.2054, 0.4767], ["O", 0.2723, 0.182, 0.9059], ["O", 0.9766, 0.7464, 0.9581], ["O", 0.1416, 0.9293, 0.6838], ["O", 0.0692, 0.3901, 0.8273], ["Ta", 0.8853, 0.872, 0.9304], ["O", 0.5331, 0.2544, 0.8783], ["O", 0.8263, 0.5099, 0.6147], ["Ta", 0.6664, 0.5506, 0.6287], ["O", 0.9919, 0.9555, 0.8341], ["O", 0.7186, 0.7641, 0.7164], ["O", 0.5694, 0.1528, 0.6702], ["Ta", 0.0403, 0.8364, 0.8009], ["Al", 0.598, 0.2942, 0.7614], ["O", 0.4153, 0.3211, 0.624], ["O", 0.4242, 0.8237, 0.9822], ["O", 0.0726, 0.9612, 0.6083]]}, "structure_after_r2scan": {"lattice_angstrom": [[11.106, 0.0, 0.0], [0.0, 11.106, 0.0], [0.0, 0.0, 32.235]], "sites_fractional": [["Si", 0.0122, 0.0889, 0.4489], ["Ge", 0.2407, 0.2273, 0.4186], ["Si", 0.0229, 0.5346, 0.4256], ["Ge", 0.2081, 0.7578, 0.4256], ["Si", 0.5167, 0.0257, 0.4318], ["Ge", 0.7189, 0.2456, 0.4315], ["Si", 0.5111, 0.5468, 0.4293], ["Ge", 0.7287, 0.7444, 0.4314], ["Si", 0.1204, 0.3831, 0.3862], ["Ge", 0.3844, 0.1141, 0.3816], ["Si", 0.0862, 0.8955, 0.3867], ["Ge", 0.3714, 0.6502, 0.3875], ["Si", 0.6071, 0.3876, 0.3901], ["Ge", 0.8784, 0.1376, 0.3932], ["Si", 0.6179, 0.8819, 0.3893], ["Ge", 0.8736, 0.635, 0.387], ["Si", 0.0006, 0.2518, 0.345], ["Ge", 0.2392, 0.9897, 0.3438], ["Si", 0.0028, 0.7514, 0.3429], ["Ge", 0.2533, 0.5064, 0.345], ["Si", 0.5041, 0.2531, 0.3437], ["Ge", 0.7527, 0.004, 0.3476], ["Si", 0.5046, 0.7576, 0.3436], ["Ge", 0.7457, 0.4998, 0.3459], ["Si", 0.1223, 0.125, 0.3015], ["Ge", 0.3778, 0.375, 0.3015], ["Si", 0.1223, 0.625, 0.3015], ["Ge", 0.3778, 0.875, 0.3015], ["Si", 0.6223, 0.125, 0.3015], ["Ge", 0.8778, 0.375, 0.3015], ["Si", 0.6223, 0.625, 0.3015], ["Ge", 0.8778, 0.875, 0.3015], ["Si", 0.0027, 0.0, 0.2584], ["Ge", 0.2472, 0.25, 0.2584], ["Si", 0.0027, 0.5, 0.2584], ["Ge", 0.2472, 0.75, 0.2584], ["Si", 0.5027, 0.0, 0.2584], ["Ge", 0.7472, 0.25, 0.2584], ["Si", 0.5027, 0.5, 0.2584], ["Ge", 0.7472, 0.75, 0.2584], ["Si", 0.1223, 0.375, 0.2153], ["Ge", 0.3778, 0.125, 0.2153], ["Si", 0.1223, 0.875, 0.2153], ["Ge", 0.3778, 0.625, 0.2153], ["Si", 0.6223, 0.375, 0.2153], ["Ge", 0.8778, 0.125, 0.2153], ["Si", 0.6223, 0.875, 0.2153], ["Ge", 0.8778, 0.625, 0.2153], ["Si", 0.0027, 0.25, 0.1723], ["Ge", 0.2472, 0.0, 0.1723], ["Si", 0.0027, 0.75, 0.1723], ["Ge", 0.2472, 0.5, 0.1723], ["Si", 0.5027, 0.25, 0.1723], ["Ge", 0.7472, 0.0, 0.1723], ["Si", 0.5027, 0.75, 0.1723], ["Ge", 0.7472, 0.5, 0.1723], ["Si", 0.1223, 0.125, 0.1292], ["Ge", 0.3778, 0.375, 0.1292], ["Si", 0.1223, 0.625, 0.1292], ["Ge", 0.3778, 0.875, 0.1292], ["Si", 0.6223, 0.125, 0.1292], ["Ge", 0.8778, 0.375, 0.1292], ["Si", 0.6223, 0.625, 0.1292], ["Ge", 0.8778, 0.875, 0.1292], ["Si", 0.0035, 0.9984, 0.0859], ["Ge", 0.248, 0.2461, 0.0833], ["Si", 0.0032, 0.4918, 0.0831], ["Ge", 0.2446, 0.7525, 0.0872], ["Si", 0.4995, 0.9999, 0.0873], ["Ge", 0.748, 0.2562, 0.0851], ["Si", 0.5054, 0.4946, 0.0873], ["Ge", 0.7534, 0.7462, 0.0867], ["Si", 0.1215, 0.3623, 0.0359], ["Ge", 0.3802, 0.1174, 0.04], ["Si", 0.1181, 0.8691, 0.0411], ["Ge", 0.3812, 0.6246, 0.0496], ["Si", 0.6155, 0.3729, 0.0395], ["Ge", 0.8868, 0.1327, 0.0445], ["Si", 0.6227, 0.8736, 0.0479], ["Ge", 0.875, 0.6177, 0.0406], ["Si", 0.0217, 0.2106, 0.9924], ["Ge", 0.2356, 0.0009, 0.9962], ["Si", 0.027, 0.7145, 0.0016], ["Ge", 0.2485, 0.5179, 0.0035], ["Si", 0.5191, 0.224, 0.9977], ["Ge", 0.7275, 0.0264, 0.0105], ["Si", 0.5105, 0.7393, 0.0089], ["Ge", 0.7114, 0.5284, 0.9963], ["O", 0.6531, 0.2557, 0.5674], ["O", 0.2027, 0.5042, 0.7725], ["Al", 0.693, 0.2934, 0.6793], ["Ta", 0.877, 0.1266, 0.7445], ["Ta", 0.341, 0.2568, 0.7613], ["O", 0.4242, 0.3641, 0.7964], ["O", 0.4452, 0.3559, 0.5408], ["O", 0.4539, 0.9759, 0.4747], ["O", 0.7312, 0.506, 0.941], ["O", 0.2205, 0.0546, 0.5085], ["O", 0.938, 0.4002, 0.8896], ["O", 0.5653, 0.939, 0.6792], ["O", 0.7753, 0.5519, 0.6884], ["O", 0.6211, 0.6276, 0.4469], ["O", 0.7512, 0.7489, 0.9244], ["O", 0.619, 0.7461, 0.8593], ["O", 0.6116, 0.1296, 0.444], ["O", 0.5977, 0.6417, 0.986], ["O", 0.0263, 0.669, 0.6744], ["O", 0.3376, 0.1226, 0.8001], ["O", 0.9378, 0.5042, 0.7996], ["O", 0.7344, 0.2154, 0.7291], ["O", 0.222, 0.7447, 0.6261], ["O", 0.1742, 0.414, 0.5196], ["O", 0.8507, 0.324, 0.6675], ["Ta", 0.72, 0.8905, 0.6651], ["Al", 0.1596, 0.0363, 0.7177], ["O", 0.0008, 0.4596, 0.7211], ["O", 0.7887, 0.9721, 0.7179], ["O", 0.959, 0.478, 0.4679], ["Ta", 0.4549, 0.4206, 0.6664], ["O", 0.7637, 0.2856, 0.4836], ["Ta", 0.3264, 0.9544, 0.7922], ["O", 0.1606, 0.9671, 0.768], ["O", 0.3871, 0.7213, 0.8994], ["O", 0.8607, 0.04, 0.7929], ["O", 0.1278, 0.1148, 0.9786], ["O", 0.3739, 0.401, 0.8798], ["Ta", 0.7821, 0.2075, 0.5368], ["O", 0.9112, 0.8798, 0.6528], ["O", 0.2505, 0.6519, 0.7128], ["Ta", 0.2412, 0.9142, 0.6207], ["Al", 0.4058, 0.8641, 0.9292], ["O", 0.8546, 0.7698, 0.7956], ["Al", 0.4026, 0.2581, 0.9068], ["O", 0.2311, 0.7719, 0.7869], ["O", 0.4114, 0.9543, 0.7418], ["O", 0.3689, 0.6088, 0.8312], ["Ta", 0.9168, 0.9804, 0.5991], ["O", 0.136, 0.6251, 0.99], ["Al", 0.8168, 0.844, 0.7495], ["O", 0.9077, 0.346, 0.5465], ["O", 0.9461, 0.2394, 0.9514], ["Ta", 0.015, 0.3628, 0.505], ["O", 0.252, 0.8088, 0.4772], ["Ta", 0.1668, 0.0428, 0.8952], ["O", 0.3217, 0.2639, 0.4674], ["Ta", 0.0537, 0.3894, 0.7708], ["O", 0.6314, 0.0316, 0.8342], ["Ta", 0.3393, 0.3933, 0.5013], ["O", 0.2395, 0.9636, 0.8533], ["Al", 0.6377, 0.913, 0.8687], ["O", 0.4486, 0.2729, 0.9579], ["O", 0.1537, 0.5615, 0.8911], ["O", 0.7055, 0.5667, 0.7783], ["Ta", 0.3173, 0.5552, 0.896], ["O", 0.7751, 0.808, 0.478], ["O", 0.8366, 0.5965, 0.8607], ["O", 0.0503, 0.6797, 0.8297], ["O", 0.32, 0.519, 0.952], ["O", 0.8057, 0.9312, 0.8774], ["Al", 0.8959, 0.0421, 0.8481], ["O", 0.0136, 0.0984, 0.7128], ["Ta", 0.7014, 0.6091, 0.8951], ["Al", 0.5161, 0.3802, 0.8427], ["O", 0.0299, 0.9449, 0.9182], ["O", 0.1703, 0.2708, 0.7584], ["O", 0.7495, 0.0007, 0.6226], ["Ta", 0.0186, 0.5086, 0.8564], ["O", 0.0893, 0.472, 0.6435], ["O", 0.4365, 0.8539, 0.8197], ["Ta", 0.3177, 0.9337, 0.5089], ["O", 0.3675, 0.359, 0.711], ["O", 0.149, 0.1001, 0.4315], ["O", 0.8065, 0.1761, 0.8691], ["O", 0.3334, 0.5266, 0.6473], ["Al", 0.4633, 0.7286, 0.8491], ["O", 0.6072, 0.4003, 0.7199], ["Al", 0.0228, 0.8226, 0.6857], ["O", 0.2706, 0.9545, 0.9414], ["Ta", 0.4573, 0.0689, 0.6945], ["O", 0.597, 0.5241, 0.5816], ["O", 0.694, 0.7476, 0.6336], ["O", 0.6275, 0.1305, 0.9855], ["O", 0.2912, 0.1277, 0.7118], ["O", 0.3202, 0.9003, 0.5681], ["O", 0.6353, 0.3925, 0.6401], ["O", 0.9781, 0.8307, 0.7384], ["Al", 0.8286, 0.6176, 0.8057], ["O", 0.1278, 0.6236, 0.4423], ["Al", 0.8433, 0.9256, 0.5036], ["O", 0.4749, 0.617, 0.7498], ["O", 0.5263, 0.9292, 0.906], ["O", 0.9004, 0.133, 0.5765], ["Al", 0.926, 0.2451, 0.8977], ["O", 0.81, 0.9692, 0.9668], ["O", 0.755, 0.0546, 0.5161], ["O", 0.97, 0.9812, 0.4778], ["Ta", 0.9279, 0.4741, 0.666], ["O", 0.3574, 0.0097, 0.647], ["O", 0.5824, 0.5116, 0.8673], ["Ta", 0.3097, 0.626, 0.7701], ["O", 0.4974, 0.1782, 0.7456], ["O", 0.8906, 0.883, 0.5551], ["O", 0.643, 0.2996, 0.8116], ["Al", 0.5496, 0.366, 0.5844], ["Al", 0.6555, 0.177, 0.8488], ["O", 0.423, 0.5044, 0.4686], ["O", 0.551, 0.5809, 0.6707], ["O", 0.9376, 0.2628, 0.7732], ["Ta", 0.1892, 0.6083, 0.6607], ["Ta", 0.636, 0.5944, 0.7268], ["O", 0.0248, 0.1358, 0.873], ["O", 0.0109, 0.2156, 0.4791], ["O", 0.2697, 0.1749, 0.902], ["O", 0.9654, 0.7463, 0.9579], ["O", 0.1542, 0.9141, 0.6808], ["O", 0.1048, 0.3892, 0.8311], ["Ta", 0.8792, 0.8704, 0.929], ["O", 0.5325, 0.2456, 0.8756], ["O", 0.8486, 0.5342, 0.6153], ["Ta", 0.6869, 0.5735, 0.6272], ["O", 0.01, 0.9262, 0.835], ["O", 0.7082, 0.7572, 0.7215], ["O", 0.5653, 0.1861, 0.6719], ["Ta", 0.0503, 0.8173, 0.7966], ["Al", 0.6132, 0.2829, 0.7588], ["O", 0.4302, 0.33, 0.6199], ["O", 0.4244, 0.8147, 0.9791], ["O", 0.0943, 0.9811, 0.6036]]}, "definitions": "The barrier for holes is the channel's valence edge less the insulator's, and that for electrons is the insulator's conduction edge less the channel's. By our own rule, the glass's valence edge passes over one filled level for every 20 anions, which in oxides usually puts it 0.2 to 0.7 eV under the highest, and with nitrogen can put it further. Its conduction edge passes over up to as many empty levels that are spread over fewer than ten atoms.", "run_times": ["r²SCAN and HSE06 on the channel's crystal in our DFT code (8 atoms): 40 s on 16 vCPUs (AMD EPYC).", "melt, quench and vibrations of the glass with PET-MAD, 6 runs (105 atoms): 1,544 to 1,998 s each on 4 vCPUs (AMD EPYC, Intel Xeon).", "r²SCAN relaxation of the glass in our DFT code, 6 runs (105 atoms): 143 to 488 s each on 16 vCPUs (AMD EPYC).", "levels of the glass in our DFT code, once with HSE06 and twice with dielectric-dependent PBE0, 6 runs (105 atoms): 181 to 343 s each on 16 vCPUs (AMD EPYC).", "melt and quench of the insulator on the channel with PET-MAD, 10 runs (228 atoms): 685 to 3,094 s each on 16 vCPUs (AMD EPYC, Intel Xeon).", "r²SCAN relaxation of the stack in our DFT code, 10 runs (228 atoms): 155 to 822 s each on 16 vCPUs (AMD EPYC, Intel Xeon)."]}